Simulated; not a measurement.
{"formula": "FePdCu", "space_group": "P2_1/m", "property": "orbital make-up of the electronic states", "method": {"name": "r²SCAN, with Löwdin's projections of the states", "program": "our DFT code", "known_error": "In our tests on 61 crystals, our DFT code and VASP agreed within 0.05 eV on a centre and 1 point on a share nine times in ten, but another choice of orbitals often changes a share by 10 to 60% of itself, and typically moves a centre by 0.1 eV, or by 0.3 for an early metal's d and 0.7 for a metal's p."}, "notes": ["Our DFT code projects the states on free atoms' orbitals, made orthogonal by Löwdin's method, and our own script averages over energy, so counts and shares are approximate.", "A shell's centre is the mean energy of the middle 80% of its filled states, over all its element's atoms, and its marks are the means around their 10% and 90% points. Its count includes its share of the bonds, so a formally empty shell has one too.", "Energies are from the Fermi level, and states are counted down to −12 eV. A shell may have gaps between its marks, so its centre is a mean and needn't be a level. Weight in a distant band can pull a mark far out, and the centre too.", "Densities of states are of both spins, and are converged to about 5%, except beside narrow peaks and in dips. Those at the Fermi level are averaged over about 0.1 eV, so beside a steep edge they take in its tail.", "The rest of the states lies in shells that aren't named, such as most elements' outer s, or in no orbital, as between the atoms. Most metals' empty p shells aren't projected on, so their neighbours' counts and shares take in part of that weight.", "The remaining notes are on the crystal's structure and ground state.", "r²SCAN puts the magnetic metals Cr, Fe and Co too low in energy beside many of their compounds, so one that has been made can seem unstable, most of all where that element is among its competing phases.", "r²SCAN can give a metal moments that are too large, or that the real one lacks, and can choose the wrong order."], "values": {"filled_shells": {"Fe 3d": {"electrons_per_atom": 6.6, "centre_eV": -3.14, "lower_mark_eV": -5.1, "upper_mark_eV": -0.7}, "Pd 4d": {"electrons_per_atom": 9.4, "centre_eV": -3.45, "lower_mark_eV": -5.3, "upper_mark_eV": -1.5}, "Cu 3d": {"electrons_per_atom": 9.7, "centre_eV": -2.85, "lower_mark_eV": -4.5, "upper_mark_eV": -1.6}}, "states_at_the_fermi_level_per_eV_per_atom": 0.44, "mean_states_per_eV_per_atom_in_ranges_from_the_fermi_level": {"−1.5 to 0 eV": 0.74, "−0.3 to 0 eV": 0.7, "0 to 0.3 eV": 0.36, "0 to 1.5 eV": 0.66}, "shares_at_the_fermi_level_percent": {"Fe 3d": 43, "Pd 4d": 17, "Cu 3d": 7, "the rest": 33}, "states_at_the_fermi_level_per_eV_per_atom_of_its_element": {"Fe 3d": 0.56, "Pd 4d": 0.23, "Cu 3d": 0.09}}, "structure": {"cell": {"a": 4.498, "b": 4.309, "c": 4.593, "beta": 118.96}, "sites": [["Fe", "2e", 0.0165, 0.25, 0.1762], ["Pd", "2e", 0.6879, 0.25, 0.5045], ["Cu", "2e", 0.3534, 0.25, 0.8513]], "relaxed_in": "r²SCAN", "starting_structure": "a calculated one from the Alexandria database"}, "ground_state": {"method": "r²SCAN", "program": "our DFT code", "energy_above_hull_meV_per_atom": 77, "magnetic_order": "ferromagnetic"}, "notes_on_the_results": {"notes": ["Within 1.5 eV of the Fermi level the density of states, per eV and atom and averaged over about 0.1 eV, is highest (1.91) at the lower end of that range. Within 1.5 eV of the Fermi level it is lowest (0.35) at +0.10 eV."]}, "run_times": {"this_property": ["Our DFT code, r²SCAN single point with density of states (6 atoms, 648 k-points, 4,080-point k-mesh for the density of states, spin-polarised): 84 s on 16 vCPUs (Intel Xeon)."]}}